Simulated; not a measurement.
{"formula": "GeSeS", "space_group": "P2_1/c", "property": "vacancy", "of": {"defect": "Se vacancy", "charge": 0}, "method": {"name": "r²SCAN+rVV10 supercell, relaxed in a fixed cell", "program": "dft", "known_error": "In 25 pure metals the vacancy's energy was 0.3 eV from the measured one on average and up to 1.1 eV off, and five vacancies other than O's in compounds with a gap were 0.2 to 1.1 eV too low; no alloy or metallic compound was checked, and of magnetic compounds only two oxides, whose O vacancies were 0.3 and 0.9 eV too high."}, "notes": ["It is in a supercell of 72 atoms that repeats every 12.6 Å.", "In the compound the chemical potential of Se is at most its element's, and wherever it is lower, the vacancy costs less by as much.", "Only the neutral defect was calculated, though in a crystal with a gap a charged one may cost less.", "The remaining notes are on the crystal's structure and ground state.", "The gap in r²SCAN+rVV10 is typically 20 to 30% too narrow, by our tests."], "values": {"formation_energy_with_its_atom_put_in_its_element_eV": 1.86, "the_same_with_no_atom_moved_eV": 2.62, "element_as": "trigonal Se (space group P3_121)", "change_of_net_moment_muB": 0.0}, "structure": {"cell": {"a": 6.207, "b": 8.434, "c": 5.989, "beta": 99.86}, "sites": [["Ge", "4e", 0.1269, 0.1388, 0.1275], ["Se", "4e", 0.2529, 0.6076, 0.5073], ["S", "4e", 0.2533, 0.1385, 0.4985]], "relaxed_in": "r²SCAN+rVV10", "starting_structure": "a calculated one, made by putting other elements into a structure from the Materials Project or the Crystallography Open Database and relaxing it with the learned potential PET-OMat"}, "ground_state": {"method": "r²SCAN+rVV10", "program": "dft", "energy_above_hull_meV_per_atom": 7, "magnetic_order": "none"}, "notes_on_the_results": {"notes": ["Relaxing moves the nearest atoms: 2 Ge by between 0.65 Å inwards and 1.08 Å outwards. The distances that shorten by 0.4 Å or more, to under 3.6 Å, are 1 Ge–Se from 4.08 to 2.63 Å and 1 Ge–Ge from 3.53 to 3.06 Å.", "The crystal's gap in r²SCAN+rVV10 is 1.96 eV, and the vacancy leaves no level deep in it, and no free electrons or holes. Its filled levels lie up to about 0.3 eV above the valence band, so any electrons that it frees lie there or lower.", "A learned potential (PET-OMat) gave DFT its first guess. It also pushed the atoms around this vacancy to look for other minima, and the lowest that it reached in that way led DFT to the form that counts. Such a search can miss a still lower one. Also relaxed: the same site from its first guess, 0.04 eV higher (its largest move is S's 0.37 Å and its shortest new contact is Ge–Ge at 2.48 Å)."]}, "run_times": {"this_property": ["The learned potential PET-OMat, relaxations of a supercell with a vacancy (71 atoms, 1 defect position): 34 s on 16 vCPUs (AMD EPYC).", "r²SCAN+rVV10 relaxation in a fixed cell, 4 runs (4 k-points): from 46 s (72 atoms, 6 steps) to 55 s (71 atoms, 7 steps) on 16 vCPUs (AMD EPYC), summing to 3.4 min.", "r²SCAN+rVV10 single point, 9 runs (71 atoms): from 19 s (4 k-points) to 58 s (12 k-points) on 16 vCPUs, summing to 6.5 min.", "r²SCAN+rVV10 single point, 2 runs (12 atoms): 9 s (24 k-points) and 16 s (72 k-points) on 4 vCPUs (AMD EPYC).", "Together these used 2.8 vCPU-hours.", "Its runs, timed or not, include those on the perfect crystal, but not any shared ones behind its element's energy."]}}